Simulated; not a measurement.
{"title": "Dissociative adsorption, on bare RuO₂(110): SiMe₃(NMe₂) dissociates at its bond to NMe₂", "sort": "dissociative adsorption", "process": "Steps of this sort occur in an inhibitor's adsorption for area-selective deposition. These molecules and this surface are one of many combinations that were calculated for comparison, and need not be a working process.", "equation": "SiMe₃(NMe₂) → SiMe₃* + NMe₂*", "notation": "A star marks what is bound to the surface. Me is methyl and NMe₂ is dimethylamido.", "surface": "bare RuO₂(110)", "molecules": ["SiMe₃(NMe₂), (dimethylamino)trimethylsilane (DMATMS)"], "series": [{"series": "on several surfaces: SiMe₃(NMe₂) dissociates at its bond to NMe₂", "what_changes": "the surface", "here": "bare RuO₂(110)"}], "method": {"slab": "The slab was cut from the bulk crystal, with 3 trilayers. The lowest is held at the bulk's places. The cell has r²SCAN+rVV10's own lattice constants. For this record DFT relaxed all but the 36 held atoms of the slab's 108 (Ru₃₆O₇₂), in a periodic cell of 11.25 by 11.25 Å at 112° (1.18 nm²) that is 27.5 Å high.", "dft": "Plane-wave PAW DFT in our DFT code, with a cutoff of 540 eV (around which the plane waves fade out), a 3×3 mesh of k-points centred on Γ, Gaussian smearing of 0.2 eV and a dipole correction. Each gas is one molecule in a box, at the same cutoff. Structures were converged on r²SCAN+rVV10's own forces, to 0.03 eV/Å unless a doubt says otherwise, by our optimiser, in which a learned potential only chooses the next point. Each energy is then a single point with a search for lower electronic states, magnetic ones included. That search keeps the metal's magnetic order.", "search": "Paths were searched with the potential PET-MAD (PET-MAD-S 1.6, learned from r²SCAN without spin), with D3(BJ) added. From 5 choices of reacting atoms it relaxed 215 poses with the bonds half made, tried to climb from 32 of them to saddles, and drove the bonds from 20 other starts, and found 20 paths, repeats included. The choices were of these sorts: with the molecule's Si brought to an O atom bonded to two Ru, and its N to a Ru atom bonded to five O; with the molecule's Si brought to an O atom bonded to three Ru, and its N to a Ru atom bonded to five O; over one Ru atom; with the molecule's Si brought to a Ru atom bonded to five O, and its N to a Ru atom bonded to five O; with only the ligand brought to a Ru atom bonded to five O. A second learned potential made 166 further searches for saddles and relaxed 200 poses of the adsorbed gas. 4 of the lowest paths were then tried in DFT. The record gives one that runs downhill from the gas if there is one, and otherwise the lowest, preferring those without side reactions. Each saddle has a negative curvature in DFT, and was followed down on both sides. A lower path, or another reaction altogether, may exist. Any barrier between the gas and the path's start wasn't searched for in DFT.", "zero_point_terms": "They are harmonic, from the vibrations of 16 atoms at and around the reacting bonds, with all the others held. Each is for r²SCAN+rVV10's own states, and needn't suit a method whose value is between others. None is given for a value whose free molecule isn't wholly among those atoms. "}, "known_errors": ["This sort of step missed our check against measurements. Against 10 barriers from the gas to the dissociation of H₂, CH₄ and NH₃ on elemental metals, derived from experiments, r²SCAN+rVV10 was off by 0.34 eV on average (55% of their mean size), and too low in 9. Of 24 differences over 0.3 eV between those cases, r²SCAN+rVV10 had the right sign in 24, and was off by 0.26 eV (35%) on average. Most of the references are for a rigid face, where ours relaxes. That of H₂ on Ru is on the way in from the gas, where ours is a later saddle. No precursor was checked.", "In 97 random steps of this kind, searched with one potential, a second search with twice the tries found a path more than 0.1 eV lower, or one with no barrier, in 16, where barriers averaged 0.9 eV. Three slower ones hadn't ended, and neither search can find a mechanism that wasn't among its routes.", "On our structures, mostly of non-metals, VASP's single points repeated 133 of r²SCAN+rVV10's barriers to 0.008 eV on average (1% of their mean size), and 159 reaction energies to 0.012 eV (1%). A finer k-mesh moved such values by under 0.01 eV on average (under 1%), and by 0.17 eV at most.", "Energies are electronic ones, extrapolated to no smearing, with no zero-point, thermal or entropy terms and no spin–orbit coupling. They hold for this slab and coverage, and the slab's size wasn't varied for this case."], "doubts": ["Some of these results are doubtful; see the notes after them."], "reacting_bonds": {"site_and_mechanism": "with the molecule's Si brought to an O atom bonded to two Ru, and its N to a Ru atom bonded to five O", "bonds_to_break": ["Si109–N123"], "pairs_that_the_search_drew_together": ["Si109–O106", "N123–Ru82"]}, "outcome": "One saddle was found on the path.", "values": [{"quantity": "barrier", "definition": "The energy of the saddle less that of the adsorbed complex. The path itself starts 0.50 eV above the latter, and no barrier between those two was calculated.", "eV": {"r²SCAN+rVV10": 0.95, "rev-vdW-DF2": 0.9, "RPBE": 0.84}, "agreement": "The slab's 2 methods with dispersion span 0.05 eV, or 5% of r²SCAN+rVV10's value.", "zero_point_term_to_add_eV": {"r²SCAN+rVV10": -0.02}}, {"quantity": "saddle's energy from the gas", "definition": "The energy of the saddle less that of the reactants apart. It's negative where the saddle lies below the gas's level.", "eV": {"r²SCAN+rVV10": -0.88, "rev-vdW-DF2": -0.73, "RPBE": 1.28}}, {"quantity": "reverse barrier", "definition": "The energy of the saddle less that of the path's end.", "eV": {"r²SCAN+rVV10": 2.43, "rev-vdW-DF2": 2.23, "RPBE": 2.19}, "agreement": "The slab's 2 methods with dispersion span 0.20 eV, or 8% of r²SCAN+rVV10's value.", "zero_point_term_to_add_eV": {"r²SCAN+rVV10": -0.06}}, {"quantity": "largest rise", "definition": "Each method's own largest rise from one state to a later one, between the reactants and the products, among the states that it calculated. In r²SCAN+rVV10 it's from the adsorbed complex to the saddle.", "eV": {"r²SCAN+rVV10": 0.95, "rev-vdW-DF2": 0.9, "RPBE": 1.28}, "agreement": "The slab's 2 methods with dispersion span 0.05 eV, or 5% of r²SCAN+rVV10's value.", "zero_point_term_to_add_eV": {"r²SCAN+rVV10": -0.02}}, {"quantity": "adsorption energy", "definition": "The energy of the adsorbed complex less that of the reactants apart. It's negative where the gas binds, before it reacts. Only places near the reacting sites were searched.", "eV": {"r²SCAN+rVV10": -1.83, "rev-vdW-DF2": -1.63, "RPBE": 0.43}}, {"quantity": "reaction energy", "definition": "The energy of the path's end less that of the reactants apart. It's negative where the step releases energy. The product is the minimum in which this path ends, and may not be the lowest.", "eV": {"r²SCAN+rVV10": -3.3, "rev-vdW-DF2": -2.96, "RPBE": -0.91}}], "notes": ["A separate search over sites and conformers found no product of this equation alone that lies more than 0.05 eV below this path's.", "No rate is given, since the barrier or the vibrations that were calculated don't support one.", "In rev-vdW-DF2 the atoms' moments differ much from r²SCAN+rVV10's in the surface before the step, the saddle, the path's end and the adsorbed complex.", "In RPBE the atoms' moments differ much from r²SCAN+rVV10's in the surface before the step, the saddle, the path's end and the adsorbed complex."], "states": {"about": "All of these are r²SCAN+rVV10's, unless a key names another method. An atom's number is its place in the cell, and a bonded neighbour is any atom within about 1.3 times the sum of the covalent radii, which at a saddle can be a mere contact. Energies count from the surface before the step, with any arriving gas far away. An imaginary wavenumber is from DFT's curvature along a direction that the optimiser's model gave, so its size is a lower limit. Atoms' moments are Hirshfeld's. Where a molecule has no bound empty level, its LUMO is a state of its box. A d band's centre is taken from 10 eV below the Fermi level to 5 eV above. The dipole is the whole cell's, and is positive where its positive end is on top.", "in_order": [{"state": "the surface before the step", "is": "a minimum", "bonded_neighbours_Å": {"Ru82": "O70 1.85, O92 1.97, O94 1.97, O99 1.97, O102 1.97", "O106": "Ru88 1.91, Ru86 1.91"}, "bader_charges_e": {"Ru82": 1.73, "O106": -0.82}, "moments_muB": {"cell": 10.12, "Ru82": -0.88, "O106": 0.41}, "work_function_eV": 5.67, "d_band_centres_from_the_fermi_level_eV": {"Ru82": -1.42}, "cell's_moment_by_method_muB": {"r²SCAN+rVV10": 10.1, "rev-vdW-DF2": 6.4, "RPBE": 7.6}, "dipole_e_Å": 0.07}, {"state": "the arriving gas", "is": "a molecule of SiC₅H₁₅N", "lengths_Å": {"Si109–N123": 1.73}, "bonded_neighbours_Å": {"Si109": "N123 1.73, C114 1.87, C110 1.87, C118 1.88", "N123": "C124 1.45, C122 1.45, Si109 1.73"}, "bader_charges_e": {"Si109": 3.02, "N123": -1.51}, "homo_lumo_gap_eV": {"r²SCAN+rVV10": 4.76}}, {"state": "the adsorbed complex", "is": "a minimum off the path, the lowest that was found with the gas whole, which may lie at another site", "energy_eV": -1.83, "lengths_Å": {"Si109–N123": 1.84, "N123–Ru80": 2.42, "H121–Ru79": 2.12}, "bonded_neighbours_Å": {"Ru79": "O67 1.87, O101 1.98, O93 1.98, O100 1.99, O91 1.99", "Ru80": "O68 1.95, O101 1.97, O102 1.97, O91 1.97, O92 1.98, N123 2.42", "Si109": "N123 1.84, C110 1.85, C118 1.87, C114 1.87", "H121": "C118 1.11", "N123": "C124 1.48, C122 1.49, Si109 1.84, Ru80 2.42"}, "bader_charges_e": {"Ru79": 1.7, "Ru80": 1.76, "Si109": 2.97, "H121": 0.03, "N123": -1.4, "sum over the atoms from the gas": 0.27}, "moments_muB": {"cell": 10.11, "Ru79": -0.73, "Ru80": -0.96, "Si109": 0.0, "H121": 0.0, "N123": 0.0}, "work_function_eV": 4.54, "dipole_e_Å": 0.81, "other_bonds_since_the_reactants": "Ru80–N123 formed"}, {"state": "the path's start", "is": "a minimum", "energy_eV": -1.33, "lengths_Å": {"Si109–N123": 1.86, "Si109–O106": 3.09, "N123–Ru82": 2.4}}, {"state": "the saddle", "is": "a saddle", "energy_eV": -0.88, "lengths_Å": {"Si109–N123": 2.08, "Si109–O106": 1.98, "N123–Ru82": 2.22}, "imaginary_wavenumber_per_cm": 41, "bonded_neighbours_Å": {"Ru82": "O94 1.97, O92 1.97, O70 1.98, O99 1.99, O102 1.99, N123 2.22", "O106": "Si109 1.98, Ru86 1.99, Ru88 2.00", "Si109": "C114 1.88, C110 1.90, C118 1.95, O106 1.98, N123 2.08", "N123": "C124 1.48, C122 1.49, Si109 2.08, Ru82 2.22"}, "bader_charges_e": {"Ru82": 1.78, "O106": -1.1, "Si109": 2.93, "N123": -1.23, "sum over the atoms from the gas": 0.36}, "moments_muB": {"cell": 9.5, "Ru82": -1.02, "O106": 0.18, "Si109": 0.0, "N123": 0.0}, "work_function_eV": 5.37, "dipole_e_Å": 0.27}, {"state": "the path's end", "is": "a minimum", "energy_eV": -3.3, "lengths_Å": {"Si109–N123": 4.17, "Si109–O106": 1.67, "N123–Ru82": 1.89}, "bonded_neighbours_Å": {"Ru82": "N123 1.89, O99 1.99, O102 1.99, O94 1.99, O70 1.99, O92 2.00", "O106": "Si109 1.67, Ru86 2.08, Ru88 2.09", "Si109": "O106 1.67, C114 1.86, C118 1.86, C110 1.89", "N123": "C124 1.44, C122 1.44, Ru82 1.89"}, "bader_charges_e": {"Ru82": 1.79, "O106": -1.37, "Si109": 3.04, "N123": -0.96, "sum over the atoms from the gas": 0.88}, "moments_muB": {"cell": 10.57, "Ru82": -0.05, "O106": 0.06, "Si109": 0.0, "N123": 0.0}, "work_function_eV": 4.5, "dipole_e_Å": 0.84}]}, "structures": {"about": "Positions in Å of the reacting groups and the atoms that hold them, with the vacuum along +z. The slab is periodic in its plane, so two bonded atoms may be printed a cell apart. The minima and saddles are r²SCAN+rVV10's.", "the path's start": "O70 1.78 2.62 11.67; Ru82 1.77 2.61 13.64; Ru86 2.25 6.10 13.64; Ru88 4.83 4.35 13.64; O92 1.15 4.49 13.68; O94 3.75 2.73 13.68; O99 2.37 0.73 13.60; O102 -0.20 2.47 13.60; O106 3.54 5.23 14.75; Si109 2.54 3.71 17.24; C110 4.39 3.64 17.13; H111 4.77 2.91 16.41; H112 4.81 4.60 16.82; H113 4.80 3.39 18.11; C114 1.74 5.38 17.16; H115 2.49 6.17 17.06; H116 1.17 5.57 18.07; H117 1.06 5.51 16.31; C118 2.17 3.10 18.99; H119 1.12 3.05 19.27; H120 2.63 3.86 19.63; H121 2.64 2.15 19.25; C122 2.27 1.21 16.42; N123 1.73 2.54 16.04; C124 0.29 2.58 16.41; H125 3.32 1.13 16.11; H126 1.70 0.42 15.95; H127 2.23 1.05 17.50; H128 -0.16 3.51 16.05; H129 0.16 2.54 17.49; H130 -0.24 1.73 15.98", "the saddle": "O70 1.77 2.60 11.62; Ru82 1.81 2.66 13.60; Ru86 2.25 6.10 13.63; Ru88 4.83 4.35 13.62; O92 1.16 4.52 13.56; O94 3.78 2.75 13.56; O99 2.40 0.77 13.60; O102 -0.17 2.51 13.62; O106 3.44 5.09 14.86; Si109 3.14 4.45 16.71; C110 4.99 4.78 16.98; H111 5.59 3.87 17.02; H112 5.45 5.46 16.26; H113 5.04 5.24 17.97; C114 2.11 5.97 17.12; H115 2.48 6.86 16.61; H116 2.20 6.13 18.20; H117 1.05 5.89 16.90; C118 3.02 3.55 18.44; H119 2.06 3.15 18.77; H120 3.28 4.34 19.15; H121 3.77 2.77 18.56; C122 2.54 1.64 16.30; N123 2.04 2.95 15.79; C124 0.66 3.12 16.31; H125 3.58 1.50 15.99; H126 1.93 0.83 15.92; H127 2.51 1.61 17.38; H128 0.20 4.00 15.85; H129 0.67 3.30 17.39; H130 0.05 2.24 16.10", "the path's end": "O70 1.78 2.62 11.63; Ru82 1.78 2.62 13.62; Ru86 2.22 6.12 13.59; Ru88 4.87 4.33 13.59; O92 1.16 4.51 13.59; O94 3.77 2.74 13.59; O99 2.40 0.73 13.57; O102 -0.21 2.50 13.57; O106 3.58 5.28 14.93; Si109 4.02 5.91 16.41; C110 5.30 7.29 16.20; H111 6.28 6.93 15.89; H112 4.97 8.13 15.55; H113 5.44 7.80 17.16; C114 2.54 6.62 17.28; H115 2.14 7.50 16.77; H116 2.83 6.90 18.29; H117 1.73 5.90 17.35; C118 4.80 4.57 17.44; H119 4.05 3.85 17.76; H120 5.24 5.01 18.34; H121 5.58 4.04 16.89; C122 2.67 1.73 16.25; N123 1.73 2.54 15.51; C124 0.67 3.15 16.27; H125 3.69 1.95 15.93; H126 2.47 0.67 16.07; H127 2.59 1.92 17.33; H128 0.47 4.16 15.88; H129 0.93 3.23 17.33; H130 -0.25 2.56 16.17"}, "notes_on_the_results": {"doubts": ["This slab's lowest state is magnetic in r²SCAN+rVV10, and more weakly so in RPBE, which wasn't checked against a measurement.", "The path's start lies 0.50 eV above the adsorbed complex. No path up to it was converged, so a higher saddle may lie there. Or a much easier way may start from that complex."]}, "run_times": ["search for the step's paths with the learned potential PET-MAD and D3(BJ) (130 atoms): 5,125 s on 16 vCPUs (AMD EPYC).", "first guesses at the step's saddles with the learned potential PET-MAD and D3(BJ) (130 atoms): 409 s on 16 vCPUs (Intel Xeon).", "searches for saddles and their ends with a learned potential, and not DFT, 3 runs (130 atoms): 16 to 194 s each on one shared H100.", "turning groups about their bonds, with no energies: 2 s on 4 vCPUs (AMD EPYC).", "relaxations with a learned potential, and not DFT, 2 runs (130 atoms): 32 to 76 s each on one shared H100.", "checks of the proposed structures with the learned potential PET-MAD and D3(BJ), 2 runs (130 atoms): 21 to 140 s each on 8 vCPUs (AMD EPYC).", "r²SCAN+rVV10 relaxation in our DFT code, with the learned potential PET-MAD choosing the steps, 9 runs (108 to 130 atoms): 560 to 1,750 s each on 32 vCPUs (AMD EPYC, Intel Xeon).", "r²SCAN+rVV10 single point in our DFT code, with a search for lower electronic states, 12 runs (108 to 130 atoms): 453 to 1,134 s each on 32 vCPUs (AMD EPYC, AMD EPYC 9755, Intel Xeon).", "r²SCAN+rVV10 relaxation of a molecule in our DFT code, with the learned potential PET-MAD choosing the steps (22 atoms): 37 s on 8 vCPUs (AMD EPYC).", "r²SCAN+rVV10 single point of a molecule in our DFT code, with a search for lower electronic states (22 atoms): 52 s on 8 vCPUs (AMD EPYC).", "r²SCAN+rVV10 search for saddles and their ends in our DFT code, with the learned potential PET-MAD choosing the steps (130 atoms): 24,960 s on 32 vCPUs (Intel Xeon).", "search for the lowest product with the learned potential PET-MAD and D3(BJ) (130 atoms): 784 s on 16 vCPUs (AMD EPYC).", "rev-vdW-DF2 single point of a molecule in our DFT code, with a search for lower electronic states (22 atoms): 30 s on 8 vCPUs (AMD EPYC).", "RPBE single point of a molecule in our DFT code, with a search for lower electronic states (22 atoms): 18 s on 8 vCPUs (AMD EPYC).", "rev-vdW-DF2 single point in our DFT code, with a search for lower electronic states (108 atoms): 544 s on 32 vCPUs (AMD EPYC 9755).", "RPBE single point in our DFT code, with a search for lower electronic states (108 atoms): 705 s on 32 vCPUs (AMD EPYC 9755).", "rev-vdW-DF2 single points on 3 structures in our DFT code, with a search for lower electronic states (130 atoms): 1,847 s on 32 vCPUs (AMD EPYC 9755).", "RPBE single points on 3 structures in our DFT code, with a search for lower electronic states (130 atoms): 1,426 s on 32 vCPUs (AMD EPYC 9755).", "r²SCAN+rVV10 force constants by finite differences in our DFT code, 4 runs (108 to 130 atoms): 4,058 to 11,380 s each on 32 vCPUs (AMD EPYC 9755, Intel Xeon).", "r²SCAN+rVV10 force constants by finite differences in our DFT code (22 atoms): 278 s on 8 vCPUs (AMD EPYC)."]}